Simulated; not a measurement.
{"formula": "Sc2Rh5ZnB2", "space_group": "P4/mbm", "property": "plasma frequency and Fermi velocity", "method": {"name": "r²SCAN", "program": "The DFT code and BoltzTraP2 26.3.1", "known_error": "In our tests on 28 metals, its plasma frequencies missed the measured ones by 13% in the median and were mostly too high, most of all in the magnets Fe and FeSn, at 1.7 and 2.6 times the measured."}, "notes": ["BoltzTraP2 interpolated the bands from 3630 irreducible k-points. The sums over the Fermi surface are at 300 K, without spin–orbit coupling. The plasma frequency is Drude's, unscreened. All electrons are taken to have one mean free path λ, which isn't calculated. Correlations that make electrons heavier are left out."], "structure": {"cell": {"a": 9.277, "c": 3.038}, "sites": [["Sc", "4g", 0.1754, 0.6754, 0], ["Rh", "2c", 0, 0.5, 0.5], ["Rh", "8j", 0.0705, 0.2169, 0.5], ["Zn", "2a", 0, 0, 0], ["B", "4g", 0.374, 0.874, 0]], "relaxed_in": "r²SCAN", "starting_structure": "a calculated one from the Materials Cloud three-dimensional crystals database, as copied in the data set Massive Atomic Diversity"}, "values": {"plasma_frequency_eV": 3.1, "rms_fermi_velocity_1e5_m_per_s": 3.28, "resistivity_times_mean_free_path_1e-16_ohm_m2": 18.3, "lowest_plasma_frequency_eV": 2.72, "highest_plasma_frequency_eV": 3.74, "resistivity_times_mean_free_path_along_best_axis_1e-16_ohm_m2": 11.9, "resistivity_times_mean_free_path_along_worst_axis_1e-16_ohm_m2": 25.2}, "ground_state": {"method": "r²SCAN", "program": "dft", "energy_above_hull_meV_per_atom": 0, "magnetic_order": "none"}, "notes_on_the_results": {"notes": ["The plasma frequency is 2.72 eV in the ab plane and 3.74 along c, with a root mean square of 3.10.", "The resistivity times λ is 25.2 × 10⁻¹⁶ Ω m² in the ab plane and 11.9 along c, with a harmonic mean of 18.3."]}, "run_times": {"this_property": ["r²SCAN single point with band energies, 16 runs (20 atoms, 162 k-points): from 11 s (bands at 45 k-points) to 50 s (bands at 726 k-points) on 16 vCPUs (AMD EPYC), summing to 9.5 min.", "BoltzTraP2, band interpolation and Boltzmann transport, 5 runs (20 atoms): from 3 s (11 bands, 45 irreducible k-points) to 15 s (12 bands, 1,380 irreducible k-points) on 4 vCPUs, summing to 31 s.", "BoltzTraP2, band interpolation and Boltzmann transport (20 atoms, 11 bands, 3,630 irreducible k-points): 63 s on 32 vCPUs (Intel Xeon).", "Together these used 3.1 vCPU-hours."]}}